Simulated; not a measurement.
{"formula": "KSe3", "space_group": "C2", "property": "Bader charges", "method": {"name": "r²SCAN+rVV10, with Bader's analysis of the density", "program": "our DFT code", "known_error": "In our tests on over 100 crystals, our DFT code's and VASP's mean charges of an element differed by 0.01 e in the median, and by about 0.3 e at most, in perchlorates, where our DFT code's match a calculation with all the electrons."}, "notes": ["Sites are numbered by element in the order of the structure's list, and are given only where an element's atoms differ by 0.05 e or more.", "A Bader charge is not an oxidation state: in a salt it's usually smaller, and in an alloy it also counts how the atoms share the space.", "Our own script averages the atoms' charges, and gives any maximum of the density on a bond between two like atoms of a non-metal or metalloid to those atoms."], "caution": "The crystal's structure or ground state is in some doubt; see the notes after the results.", "values": {"mean_charges_e": {"K": 0.82, "Se": -0.27}, "charges_of_unlike_sites_e": {"Se1": -0.1, "Se2": -0.21, "Se3": -0.52}, "mean_basin_volumes_Å3": {"K": 22.0, "Se": 33.2}}, "structure": {"cell": {"a": 11.207, "b": 5.376, "c": 8.107, "beta": 95.52}, "sites": [["K", "4c", 0.0728, 0, 0.2547], ["Se", "4c", 0.1349, 0.5089, 0.7045], ["Se", "4c", 0.1113, 0.4958, -0.0078], ["Se", "4c", 0.1966, 0.91, 0.6355]], "relaxed_in": "r²SCAN+rVV10", "starting_structure": "a calculated one from the Materials Project"}, "ground_state": {"method": "r²SCAN+rVV10", "program": "our DFT code", "energy_above_hull_meV_per_atom": 67, "magnetic_order": "none"}, "notes_on_the_results": {"notes": ["The remaining notes are on the crystal's structure and ground state.", "The crystal's relaxation moved far from the starting structure.", "Another structure of this formula, one built by analogy with a form of KS₃, in space group P2_1/c, lies 55 meV per atom below the crystal.", "At its size, the gap in r²SCAN+rVV10 is typically 20 to 40% too narrow, by our tests, and can be under half the real one."]}, "run_times": {"this_property": ["Our DFT code, r²SCAN+rVV10 single point with Bader charges (8 atoms, 180 k-points): 48 s on 4 vCPUs (AMD EPYC)."]}}